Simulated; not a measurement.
{"material": "amorphous SiO₂/largely crystalline HfO₂ with an oxide layer of 75% Ti and 25% Nb", "family": "dipole layers between amorphous silica and largely crystalline hafnia", "design": {"dopant": "Ti", "codopant": "Nb", "share": 25}, "added_cations_1e14_per_cm2": {"Nb": 1.81, "Ti": 5.44}, "method": "Learned potentials made this structure. NEP89 quenched the two films, and PET-MAD relaxed them, and then, with every mass set to 25 u, melted the middle of the stack at 5000 K, held it at 3200 K for 4.5 ps, cooled it to 1400 K in 9 ps and then to 100 K, and relaxed it. r²SCAN at 500 eV (PAW, Γ point, dipole correction) then relaxed it for up to 12 steps, towards 0.12 eV/Å. Atoms tagged 0 stayed where the potentials put them, and those tagged 2 moved as one body. The undoped stacks' and crystalline oxides' values were calculated beforehand in the DFT code, with the same PAW files. A threshold shift is the vacuum step of a blank, which is the same stack with a layer of HfO₂, less this stack's.", "check_against_measurements": "This method missed its check: for six elements, differences between mean shifts were 0.32 V off, where 0.25 was allowed and predicting no change gives 0.44. That supports a large change's direction, and not its size. The other quantities are unchecked. No measured shift was compared for Nb. Measured with Ti alone, in other stacks: about +0.25 V for 1 nm of its oxide (Maeng et al., Applied Physics Letters 96, 082905, 2010).", "limits": "There is no silicon channel, gate metal or fixed charge, and the layer was put at the interface by hand. The potentials have no explicit long-range electrostatics. PET-MAD's energies favour large dipoles more than r²SCAN's do, so it probably exaggerates differences between layers. The slab's free faces can set its gap. The melt's height is fixed by an assumed volume for each oxide, which the added thickness mostly repeats.", "note": "This is one small glass. Its step scatters from glass to glass by 0.6 to 1.2 V, depending on the layer, so only the mean of many is a prediction. A state's shares are as the DFT code divides it among the atoms, and another division would give other shares.", "zero_of_the_shifts": "The blank only adds HfO₂ to HfO₂, which should shift nothing, yet its vacuum step lies 0.26 ± 0.05 V from that of the stack with no layer, for an unknown cause. So the zero of these shifts is unsure by about that much, and those from the blank were mostly more negative than the measured ones. This layer's mean shift is negative from the blank and positive from the stack with no layer, so the calculation doesn't show which way it moves a threshold.", "threshold_shift_of_all_cells_V": {"mean": -0.107, "standard_error": 0.066, "cells": 125, "mean_from_the_stack_with_no_layer": 0.155}, "r2SCAN": {"vacuum_step_hafnia_less_silica_eV": -1.04, "slab_gap_eV": 3.18, "highest_filled_state_shares": {"Si": 0.0, "O": 0.95, "Hf": 0.05, "Ti": 0.0, "Nb": 0.0}, "lowest_empty_state_shares": {"Si": 0.0, "O": 0.19, "Hf": 0.03, "Ti": 0.75, "Nb": 0.02}, "threshold_shift_V": -0.873, "largest_force_left_eV_per_angstrom": 0.053, "dopants": {"Nb": {"effective_coordination_number": 4.41, "oxygen_bond_angstrom": 1.878, "share_of_its_oxygens_on_Si": 0.56, "share_of_its_oxygens_on_Hf": 0.11}, "Ti": {"effective_coordination_number": 4.45, "oxygen_bond_angstrom": 1.891, "share_of_its_oxygens_on_Si": 0.17, "share_of_its_oxygens_on_Hf": 0.67}}, "Si_O_Si_bridges": 43, "oxygens_on_one_Si": 10, "O_O_bonds": 0}, "structure_from_the_learned_potentials": {"cell_angstrom": [10.5, 10.5, 29.0], "elements": "Si Si O O O O Si Si O Si Si Si O O Si O O O O O Si Si Si O Si Si O O Si Si O Si O O O O O Si Si O O O O O O O O O O O Si O Si O O O Si O O O Si O O O O O O O O Si Si O O O O O O O O Hf Hf O Hf Hf O O Hf O O Hf Hf O O O Hf O O O O O O O Hf O O Hf Hf Hf Hf O O Hf Hf O O O Hf Hf O O O O O O Hf O O Hf Hf O O O O Hf O O Hf O O O Hf O Hf O O O O Ti O O O O O Ti O Ti O O O Ti Ti Nb O O O Ti O Nb O", "tags": "0101000101110111110101010110000011101111000110111011010110100001100110101222221122222221122112121212111111122221122122211121221212122111112211111111111111111111111111111", "positions_angstrom": [[0.085, 1.847, 6.244], [0.946, 7.942, 9.174], [5.733, 1.923, 8.907], [1.8, 2.275, 11.728], [9.48, 2.924, 5.613], [9.494, 8.159, 6.184], [8.336, 3.964, 6.24], [8.295, 5.939, 15.107], [6.788, 7.422, 5.954], [3.283, 2.688, 11.295], [6.882, 1.689, 10.049], [5.306, 0.284, 11.839], [6.843, 3.628, 5.665], [4.922, 6.417, 11.898], [5.302, 7.823, 11.136], [3.643, 4.02, 12.167], [6.845, 7.789, 10.733], [0.956, 8.473, 10.727], [8.656, 5.58, 6.136], [9.493, 8.813, 12.815], [0.212, 9.227, 6.535], [0.87, 1.369, 12.712], [4.4, 2.756, 8.512], [9.904, 2.872, 15.777], [8.275, 7.118, 6.616], [10.088, 5.414, 10.136], [0.546, 5.351, 11.458], [4.267, 8.167, 5.173], [3.259, 9.254, 5.923], [3.869, 7.798, 8.291], [1.657, 8.867, 5.812], [5.261, 3.991, 5.926], [6.487, 0.269, 10.71], [8.665, 6.098, 10.522], [1.383, 4.148, 14.392], [4.216, 2.88, 5.301], [1.576, 5.757, 16.364], [6.625, 2.647, 12.923], [8.17, 7.525, 9.874], [3.523, 3.22, 9.776], [1.594, 2.156, 5.695], [10.28, 0.24, 6.048], [2.362, 7.375, 8.719], [4.592, 7.956, 9.702], [9.44, 6.049, 16.279], [8.092, 7.309, 8.236], [8.385, 1.643, 9.444], [4.088, 1.262, 11.373], [6.915, 2.762, 11.3], [3.715, 9.208, 7.494], [9.295, 2.152, 14.436], [0.128, 6.515, 9.06], [5.203, 6.975, 5.852], [5.889, 4.074, 13.263], [8.313, 3.641, 7.82], [0.175, 0.272, 11.706], [10.165, 9.251, 11.409], [0.012, 2.103, 7.846], [9.973, 3.861, 9.704], [4.516, 6.73, 7.292], [3.172, 1.799, 5.972], [5.078, 5.465, 5.226], [3.427, 1.845, 7.583], [2.126, 2.398, 16.529], [10.237, 2.522, 13.129], [3.462, 0.288, 5.416], [4.916, 3.97, 7.538], [1.964, 8.468, 15.411], [9.076, 8.846, 10.226], [9.313, 2.744, 8.714], [4.661, 5.096, 12.84], [0.502, 9.185, 8.154], [0.236, 4.095, 18.015], [4.32, 4.261, 22.014], [1.843, 2.505, 23.772], [4.652, 6.01, 23.826], [9.902, 2.503, 23.827], [1.843, 6.008, 23.773], [5.709, 2.393, 19.344], [9.434, 5.966, 18.414], [3.209, 9.507, 22.299], [7.092, 9.509, 23.771], [5.797, 7.756, 23.401], [0.546, 4.253, 23.402], [4.32, 0.758, 22.015], [1.792, 7.758, 21.814], [0.545, 7.754, 23.4], [2.934, 9.589, 20.192], [5.896, 0.094, 17.663], [0.548, 0.754, 23.402], [8.46, 9.506, 22.299], [3.007, 7.752, 18.493], [2.997, 4.346, 18.265], [9.572, 0.755, 22.014], [4.157, 2.718, 17.981], [7.042, 7.754, 21.814], [4.947, 9.199, 11.993], [1.843, 9.506, 23.772], [5.696, 5.971, 20.112], [7.094, 6.009, 23.774], [8.262, 9.565, 20.017], [0.91, 0.108, 17.6], [6.772, 4.254, 19.662], [7.007, 5.173, 15.67], [8.176, 2.499, 20.131], [1.508, 7.695, 19.745], [1.594, 4.181, 19.707], [3.208, 6.01, 22.299], [5.795, 0.756, 23.402], [4.651, 9.506, 23.826], [7.09, 2.506, 23.771], [4.32, 9.419, 18.652], [2.267, 0.332, 15.942], [9.903, 6.004, 23.824], [1.792, 4.257, 21.816], [8.37, 7.752, 18.264], [8.459, 2.504, 22.3], [8.459, 6.005, 22.299], [4.649, 2.51, 23.827], [0.358, 7.629, 17.953], [2.858, 2.505, 20.096], [1.575, 0.78, 14.069], [9.57, 4.252, 22.015], [5.752, 9.62, 20.081], [3.209, 2.509, 22.299], [7.042, 0.756, 21.815], [0.417, 9.479, 19.815], [5.794, 4.258, 23.403], [9.67, 9.457, 18.217], [7.04, 4.258, 21.816], [8.189, 5.977, 20.11], [1.792, 0.759, 21.814], [9.57, 7.756, 22.012], [6.949, 7.791, 19.732], [9.734, 8.894, 16.08], [5.534, 7.766, 18.348], [6.944, 0.678, 19.524], [0.33, 2.3, 19.682], [4.321, 7.758, 22.012], [9.902, 9.504, 23.826], [1.721, 0.698, 19.56], [0.384, 5.932, 19.848], [4.267, 6.107, 18.685], [7.096, 9.965, 15.101], [4.334, 6.341, 16.608], [4.228, 5.689, 14.294], [5.891, 1.177, 13.092], [3.708, 7.631, 15.408], [9.376, 0.554, 14.499], [4.723, 3.196, 16.099], [5.528, 4.559, 18.003], [3.336, 0.791, 18.207], [8.953, 5.043, 13.881], [5.363, 10.103, 15.818], [7.803, 2.599, 14.014], [5.246, 4.862, 15.861], [8.283, 4.177, 18.281], [4.967, 8.512, 14.654], [3.851, 9.215, 16.65], [9.351, 2.605, 18.614], [1.046, 3.786, 16.226], [8.694, 9.225, 14.566], [7.962, 7.407, 14.566], [4.15, 0.779, 15.325], [2.869, 5.934, 20.23], [0.683, 7.22, 16.016], [8.676, 0.91, 18.165], [0.248, 5.124, 13.319], [0.51, 6.732, 14.082]]}, "structure_after_r2SCAN": {"cell_angstrom": [10.5, 10.5, 29.0], "elements": "Si Si O O O O Si Si O Si Si Si O O Si O O O O O Si Si Si O Si Si O O Si Si O Si O O O O O Si Si O O O O O O O O O O O Si O Si O O O Si O O O Si O O O O O O O O Si Si O O O O O O O O Hf Hf O Hf Hf O O Hf O O Hf Hf O O O Hf O O O O O O O Hf O O Hf Hf Hf Hf O O Hf Hf O O O Hf Hf O O O O O O Hf O O Hf Hf O O O O Hf O O Hf O O O Hf O Hf O O O O Ti O O O O O Ti O Ti O O O Ti Ti Nb O O O Ti O Nb O", "tags": "0101000101110111110101010110000011101111000110111011010110100001100110101222221122222221122112121212111111122221122122211121221212122111112211111111111111111111111111111", "positions_angstrom": [[0.085, 1.847, 6.244], [0.934, 7.916, 9.13], [5.733, 1.923, 8.907], [1.732, 2.214, 11.661], [9.48, 2.924, 5.613], [9.494, 8.159, 6.184], [8.336, 3.964, 6.24], [8.24, 5.749, 14.899], [6.788, 7.422, 5.954], [3.223, 2.587, 11.223], [6.888, 1.662, 10.031], [5.257, 0.236, 11.762], [6.843, 3.628, 5.665], [4.893, 6.329, 11.796], [5.302, 7.771, 11.114], [3.631, 3.89, 12.102], [6.852, 7.716, 10.751], [0.929, 8.406, 10.688], [8.656, 5.58, 6.136], [9.522, 8.696, 12.715], [0.212, 9.227, 6.535], [0.806, 1.264, 12.608], [4.4, 2.756, 8.512], [9.87, 2.67, 15.715], [8.275, 7.118, 6.616], [10.129, 5.406, 10.081], [0.631, 5.289, 11.361], [4.267, 8.167, 5.173], [3.259, 9.254, 5.923], [3.869, 7.798, 8.291], [1.657, 8.867, 5.812], [5.261, 3.991, 5.926], [6.478, 0.237, 10.676], [8.728, 6.098, 10.517], [1.355, 3.93, 14.258], [4.216, 2.88, 5.301], [1.553, 5.576, 16.162], [6.582, 2.589, 12.887], [8.164, 7.493, 9.863], [3.479, 3.198, 9.742], [1.594, 2.156, 5.695], [10.28, 0.24, 6.048], [2.362, 7.375, 8.719], [4.622, 7.948, 9.676], [9.401, 5.828, 16.052], [8.092, 7.309, 8.236], [8.387, 1.628, 9.426], [4.009, 1.153, 11.251], [6.915, 2.734, 11.281], [3.715, 9.208, 7.494], [9.226, 1.977, 14.38], [0.134, 6.482, 8.968], [5.203, 6.975, 5.852], [5.856, 4.032, 13.234], [8.313, 3.641, 7.82], [0.086, 0.236, 11.562], [10.139, 9.201, 11.317], [0.012, 2.103, 7.846], [9.972, 3.847, 9.696], [4.516, 6.73, 7.292], [3.172, 1.799, 5.972], [5.078, 5.465, 5.226], [3.427, 1.845, 7.583], [2.095, 2.134, 16.369], [10.151, 2.383, 13.062], [3.462, 0.288, 5.416], [4.916, 3.97, 7.538], [1.883, 8.271, 15.205], [9.037, 8.842, 10.154], [9.313, 2.744, 8.714], [4.615, 5.006, 12.717], [0.502, 9.185, 8.154], [0.168, 3.9, 17.804], [4.236, 3.966, 21.754], [1.76, 2.211, 23.512], [4.569, 5.716, 23.565], [9.818, 2.209, 23.566], [1.76, 5.713, 23.512], [5.63, 2.095, 19.075], [9.367, 5.691, 18.188], [3.126, 9.213, 22.038], [7.008, 9.214, 23.51], [5.714, 7.462, 23.14], [0.462, 3.958, 23.141], [4.236, 0.464, 21.755], [1.708, 7.464, 21.553], [0.461, 7.459, 23.14], [2.86, 9.301, 19.937], [5.864, -0.215, 17.415], [0.464, 0.459, 23.141], [8.377, 9.212, 22.038], [2.941, 7.467, 18.247], [2.882, 4.085, 17.974], [9.488, 0.46, 21.754], [4.057, 2.455, 17.702], [6.959, 7.459, 21.553], [4.933, 9.15, 11.95], [1.76, 9.211, 23.512], [5.631, 5.672, 19.864], [7.01, 5.714, 23.513], [8.193, 9.286, 19.761], [0.847, -0.168, 17.382], [6.699, 3.949, 19.398], [6.959, 5.025, 15.532], [8.108, 2.215, 19.852], [1.44, 7.428, 19.496], [1.516, 3.915, 19.46], [3.125, 5.715, 22.039], [5.711, 0.462, 23.141], [4.568, 9.212, 23.565], [7.006, 2.211, 23.51], [4.259, 9.129, 18.418], [2.214, 0.036, 15.759], [9.819, 5.71, 23.563], [1.708, 3.962, 21.555], [8.292, 7.47, 18.027], [8.375, 2.209, 22.04], [8.376, 5.71, 22.038], [4.566, 2.216, 23.567], [0.276, 7.371, 17.743], [2.784, 2.233, 19.82], [1.513, 0.586, 13.9], [9.486, 3.958, 21.755], [5.687, 9.342, 19.837], [3.126, 2.214, 22.038], [6.958, 0.461, 21.554], [0.346, 9.209, 19.595], [5.711, 3.963, 23.142], [9.582, 9.186, 18.014], [6.956, 3.964, 21.556], [8.116, 5.675, 19.854], [1.709, 0.464, 21.554], [9.487, 7.461, 21.751], [6.874, 7.5, 19.48], [9.641, 8.663, 15.901], [5.459, 7.479, 18.117], [6.872, 0.403, 19.257], [0.259, 2.02, 19.371], [4.237, 7.464, 21.752], [9.818, 9.21, 23.565], [1.654, 0.419, 19.305], [0.306, 5.67, 19.63], [4.2, 5.819, 18.45], [6.972, 9.778, 14.746], [4.296, 6.083, 16.401], [4.076, 5.556, 14.136], [5.776, 1.169, 13.006], [3.623, 7.357, 15.205], [9.297, 0.386, 14.435], [4.642, 2.969, 15.825], [5.427, 4.249, 17.766], [3.278, 0.498, 17.95], [8.88, 4.849, 13.667], [5.297, 9.826, 15.59], [7.732, 2.467, 13.999], [5.196, 4.631, 15.619], [8.201, 3.896, 18.005], [4.914, 8.205, 14.459], [3.784, 8.947, 16.427], [9.28, 2.336, 18.303], [1.074, 3.584, 16.085], [8.622, 9.039, 14.39], [7.907, 7.219, 14.355], [4.088, 0.513, 15.12], [2.796, 5.635, 19.973], [0.614, 7.013, 15.814], [8.599, 0.63, 17.895], [0.2, 4.882, 13.165], [0.456, 6.491, 13.913]]}, "run_times": ["melt and quench of 2 cells with the learned potential PET-MAD, 64 runs (169 atoms): 2,472 to 5,498 s each on 4 vCPUs (AMD EPYC, Intel Xeon).", "r²SCAN relaxation, 127 runs (169 atoms): 113 to 826 s each on 16 vCPUs (AMD EPYC, Intel Xeon).", "HSE06 single point, 4 runs (169 atoms): 507 to 950 s each on 16 vCPUs (AMD EPYC, Intel Xeon)."]}